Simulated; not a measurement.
{"formula": "KYb(C2O4)2·4H2O", "space_group": "C2/c", "property": "lattice thermal conductivity", "of": {"temperature_K": 300}, "method": {"name": "the phonons' Boltzmann equation with three-phonon, four-phonon and isotope scattering but none by spins, and wave-like tunnelling between branches, on forces from r²SCAN+rVV10", "program": "The DFT code, phono3py 4.13 and FourPhonon 1.3, with our own scripts for the force constants", "known_error": "In our tests near 300 K, some in PBEsol, crystals that were too anharmonic for this method or had imaginary modes came out at 0.3 to 4 times the measured value."}, "notes": ["The forces are those of the antiferromagnetic state that was calculated, at 0 K. Heat that the spins carry is left out, and so is their scattering of phonons. That scattering would lower the lattice's part, above all where the spins are disordered. In our test at 300 K, MnF₂, MnO and MnTe, and NiO and Fe₂O₃ with a U, came out at 0.7 to 1.4 times their measured conductivities, but Cr₂O₃ at 3.4 times.", "An element's sites are numbered in the order in which the structure lists them.", "Wavevectors q are in the reciprocal axes of the conventional cell.", "The values leave out spin–orbit coupling.", "The remaining notes are on the crystal's structure and ground state.", "r²SCAN binds trivalent Yb too weakly, by about 0.6 eV for each Yb atom beyond its usual error, and divalent YbCl₂ by 0.4, in our tests against measurement. It also puts Yb's filled 4f levels too high, which narrows the gap of a compound of divalent Yb or closes it.", "Beside the open 4f shell of trivalent Ce, Eu or Yb, the gap in r²SCAN+rVV10 usually opens at the 4f levels, and was 4 to 8 times too narrow in our tests on five oxides.", "With spin–orbit coupling a gap in r²SCAN+rVV10 is usually too narrow, so it needn't be nearer the real one than the gap without.", "r²SCAN+rVV10 can choose the wrong magnetic order, or give one to a crystal that really has none."], "caution": "Some of these results are doubtful; see the notes after them.", "structure": {"cell": {"a": 15.271, "b": 8.665, "c": 11.238, "beta": 132.36}, "sites": [["K", "4e", 0, 0.1265, 0.25], ["Yb", "4e", 0, 0.6274, 0.25], ["H", "8f", 0.1052, 0.1499, 0.0963], ["H", "8f", 0.1743, 0.006, 0.6667], ["H", "8f", 0.2373, 0.2604, 0.6538], ["H", "8f", 0.2476, 0.3801, 0.417], ["C", "8f", 0.0127, 0.4188, 0.0357], ["C", "8f", 0.2272, 0.167, 0.9711], ["O", "8f", 0.0144, 0.3118, 0.9616], ["O", "8f", 0.0298, 0.4068, 0.1606], ["O", "8f", 0.1182, 0.1512, 0.8571], ["O", "8f", 0.1628, 0.0932, 0.1964], ["O", "8f", 0.1961, 0.1698, 0.5844], ["O", "8f", 0.196, 0.438, 0.9549]], "relaxed_in": "r²SCAN+rVV10", "starting_structure": "a measured one from the Crystallography Open Database"}, "values": {"conductivity_W_per_m_K": null}, "ground_state": {"method": "r²SCAN+rVV10", "program": "dft", "energy_above_hull_meV_per_atom": 33, "magnetic_order": "antiferromagnetic", "kind_of_order_is_decided_in_this_method": false}, "notes_on_the_results": {"notes": ["The conductivity isn't settled, since the calculation gives its phonons a mean width of 21.3% of their frequencies, counting none as over 100%, which is too wide for the method, whose limit is 8%. That width may be the method's error, since the crystal has stiff bonds, with phonons up to 3669 cm⁻¹, and where such bonds swing, as in a molecular ion, this method can overstate four-phonon scattering. Without four-phonon scattering, whose calculated rates are unsure once they are so high, the mean width would be 5.3%. The fitted force constants give no imaginary phonon.", "The solution itself came to 1.20 W/(m K), as a mean over directions. That and the figures below may be far off, and count as no values. In our tests, crystals that were too anharmonic mostly came out at 0.4 to 0.9 times their measured conductivities, but CuI at 4 times. The force constants were fitted to the forces in 70 randomly displaced supercells, with Born charges found by perturbation theory with PBEsol+U, on the crystal as relaxed in that, with a U of 5.4 eV on Yb.", "By direction, the solution came to 0.96 W/(m K) along a, 1.44 along b and 1.05 along c, and its principal values are 0.95, 1.20 and 1.44. The lowest lies 8° from a.", "The heat capacity is 2.16 MJ/(m³ K). In displacements as large as classical thermal motion's, the cubic forces are 16% of the harmonic ones. The strongest bonds set that figure, which says little of a loosely held atom. Over all the modes, most of which carry little heat, the phonons' widths are on average 21.3% of their frequencies, and would be 5.3% without four-phonon scattering. Four-phonon collisions make 45% of the scattering of those that carry the heat.", "Half of the heat is carried by phonons below 33 cm⁻¹, and nine tenths below 193, in a spectrum that reaches 3669 and whose widest gap runs from 1744 to 3383. Half is carried by free paths of over 3.3 nm, in modes that hold 0.70% of the heat capacity. Half is carried by phonons that are faster than 1.7 km/s, and half by those that live longer than 1.8 ps. These medians follow whichever modes still carry the heat, so more scattering can raise them.", "By frequency, in steps of 50 cm⁻¹ from zero, the shares of the heat are 62, 18, 6, 4, 2 and 5%, with 2% above 300. By branch, counted from the lowest at each wavevector, the first 6 carry 29, 25, 12, 2, 2 and 2%, and the other 150 together 28%.", "These are the 8 modes with the largest shares of the heat on this mesh of 90 wavevectors, each with its number of equivalent wavevectors, its frequency, speed and lifetime, and their joint share: branch 2 at q = (1/3, 0, 0), ×2, 20 cm⁻¹, 2.3 km/s, 6.0 ps, 5.4%; branch 1 at q = (1/3, 0, 0), ×2, 12 cm⁻¹, 1.9 km/s, 9.0 ps, 5.2%; branch 3 at q = (0, 1/5, 0), ×2, 28 cm⁻¹, 3.3 km/s, 4.2 ps, 5.2%; branch 1 at q = (1/3, 1/5, −1/3), ×4, 19 cm⁻¹, 1.8 km/s, 4.4 ps, 3.7%; branch 1 at q = (1/3, 1/5, 0), ×4, 20 cm⁻¹, 2.0 km/s, 3.4 ps, 3.6%; branch 2 at q = (0, 1/5, 0), ×2, 18 cm⁻¹, 2.1 km/s, 6.7 ps, 3.5%; branch 2 at q = (1/3, 0, −1/3), ×2, 21 cm⁻¹, 2.2 km/s, 4.0 ps, 3.1%; branch 2 at q = (1/3, 1/5, 0), ×4, 29 cm⁻¹, 2.1 km/s, 2.3 ps, 2.7%. The modes nearest Γ also stand for the longer waves that the mesh misses, so their shares, and those of the lowest frequencies, depend on the mesh. The four-phonon rates are sampled at random, so the lifetime and share of a mode that is scattered mostly that way can be far off.", "It would be 19% higher without four-phonon scattering, the same with one isotope of each element, and the same by relaxation times, which treat every collision as resisting the flow. Tunnelling between modes gives 82% of it, or 0.98 W/(m K), which is left out of the shares of the heat above. Our own correction for the longest sound waves, which phono3py's mesh samples poorly, gives 4% of the conductivity. In grains of 100 nm, whose walls scatter every phonon, it is 1.18 W/(m K), or 98% as much. That includes 0.98 W/(m K) of tunnelling, which was calculated again with the walls' scattering added to the modes' widths. Of the heat in those grains, tunnelling aside, half is carried below 41 cm⁻¹ and nine tenths below 199, and the lowest three branches carry 64%. With tunnelling, the conductivity within such a grain is 0.95 W/(m K) along a, 1.42 along b and 1.04 along c. Tunnelling isn't calculated again for the mean values without four-phonon scattering and with one isotope of each element, but is held at 0.98 W/(m K).", "By the fitted force constants, the lowest optical mode at Γ is 50 cm⁻¹, with 75% of its kinetic energy on O (24% on O1 and 18% on O6) and 23% on C (12% on C1 and 11% on C2); and the lowest mode of the waves that double the cell, at the zone-boundary point q = (1, 0, 0), is 31 cm⁻¹, moving the atoms mostly along c, with 52% of its kinetic energy on Yb and 34% on O (11% on O3). Under 40 cm⁻¹ the fit can be off by tens of cm⁻¹, and can hide a weak instability. A mode can be low because its atoms are heavy, so these shares needn't show which atom is held most loosely.", "At 300 K its phonons are strongly damped. Heat then also shifts their frequencies, which is left out, and can change the value by a third or more. The widths and the four-phonon share may be too high, and the conductivity too low, since the crystal has stiff bonds, with phonons up to 3669 cm⁻¹, and where such bonds swing, as in a molecular ion, this method can overstate four-phonon scattering. Hydrogen's zero-point motion is large, and its effect on the force constants is left out. In our test, r²SCAN gave LiH 1.5 times its measured conductivity, and NaH 3 times a pressed pellet's.", "Its stability wasn't tested further by a spectrum from frozen waves.", "The remaining notes are on the crystal's structure and ground state.", "The crystal's relaxation began in space group I4_1/a with 52 atoms in the primitive cell, and didn't keep that symmetry.", "The magnetic order is undecided, since the lowest states are too close to rank with confidence.", "The gap depends on the order: in r²SCAN+rVV10 and on the same k-points, another state, with a net moment of 1.0 μB per formula unit, has a gap that is 0.13 eV narrower."]}, "run_times": {"this_property": ["Drawing of randomly displaced supercells: 10 s on 4 vCPUs (AMD EPYC).", "r²SCAN+rVV10 single point, 74 runs (spin-polarised): from 59 s (156 atoms, 4 k-points) to 7.0 min (208 atoms, 2×2×2 k-mesh) on 16 vCPUs, summing to 3.8 h.", "PBEsol+U single point, 2 runs (52 atoms, 18 k-points, spin-polarised): 31 to 61 s each on 16 vCPUs (Intel Xeon).", "PBEsol+U search for the lowest filling of the orbitals (52 atoms, 9 k-points, spin-polarised, light settings): 5.4 min on 4 vCPUs (Intel Xeon).", "PBEsol+U relaxation, 3 runs (52 atoms, spin-polarised): from 4.0 min (18 k-points, 4 steps) to 12 min (18 k-points, 15 steps) on 16 vCPUs (Intel Xeon), summing to 25 min.", "PBEsol+U single point with band energies, 2 runs (52 atoms, 96 k-points, spin-polarised): 4.0 min (bands at 47 k-points) and 4.0 min (bands at 38 k-points) on 16 vCPUs (Intel Xeon).", "PBEsol+U DFPT permittivity and Born charges with their ground state (52 atoms, 45 k-points, 96-point k-mesh for the field's response in a reduced basis, spin-polarised): 18 min on 32 vCPUs (Intel Xeon).", "phono3py and FourPhonon, phonon Boltzmann transport with three-phonon scattering and randomly sampled four-phonon processes, after a fit of force constants to given forces (52 atoms, 90 three-phonon q-points): 34 min on 16 vCPUs (AMD EPYC).", "Together these used 89 vCPU-hours."]}}